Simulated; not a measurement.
{"formula": "ZrC", "space_group": "Fm-3m", "property": "dilute substitutional solute", "of": {"solute": "S"}, "method": {"name": "r²SCAN supercell, relaxed in a fixed cell and corrected for its strain", "program": "dft", "known_error": "In pure non-magnetic metals, plain r²SCAN missed 22 measured heats of solution by 0.13 eV on average and up to 0.5, 32 changes of volume by 0.6 Å³ and up to 3.8, with transition metals' the worst, and 18 bindings with a vacancy by 0.07 eV and up to 0.2, and all three heats at saturation were 0.3 to 0.7 eV too high; no compound was checked."}, "notes": ["One atom of S took the place of one of C or Zr in a supercell of 54 atoms that repeats every 10.0 Å, and the atoms were relaxed in the fixed cell. Each of two unlike sites was calculated."], "caution": "Some of these results are doubtful; see the notes after them.", "structure": {"cell": {"a": 4.711}, "sites": [["Zr", "4a", 0, 0, 0], ["C", "4b", 0.5, 0.5, 0.5]], "relaxed_in": "r²SCAN", "starting_structure": "a measured one from the Crystallography Open Database"}, "values": {"replaces": "C", "heat_of_solution_from_its_element_eV": -2.77, "chemical_potential_of_the_replaced_atom_for_that_heat_from_its_element_eV": -1.29, "heat_of_solution_at_saturation_eV": 0.76, "change_of_volume_Å3_per_solute_atom": 9.6, "strongest_binding_with_a_neighbouring_vacancy_that_is_not_rare_at_that_chemical_potential_eV": 0.03, "that_vacancy_is_of": "C"}, "ground_state": {"method": "r²SCAN", "program": "dft", "energy_above_hull_meV_per_atom": 0, "magnetic_order": "none"}, "notes_on_the_results": {"notes": ["Its heat of solution on C is −2.77 eV, counted from orthorhombic S₈ (space group Fddd), so dissolving it gives off heat. That is for the growth of the host that favours the solute most, with a chemical potential, counted from the element at 0 K, of −1.29 eV for C, in equilibrium with solid Zr₁₀C₉ from the Materials Project. The heat would be 5.65 eV on Zr, in the growth that favours each. So those differences needn't be site preferences. The S prefers the site of C to that of Zr by 9.72 eV where the host is grown poorest in C, and the site of C to that of Zr by 7.13 eV where it is poorest in Zr. At saturation the heat on C is 0.76 eV, with chemical potentials, counted from the elements at 0 K, of −2.24 eV for S and 0.00 eV for C, in equilibrium with solid Zr₃C₂S from OQMD. That heat depends on how stable solid Zr₃C₂S really is, for which only a predicted structure was used. The higher the heat at saturation, the less dissolves.", "With the S on C, relaxing moves the nearest atoms: 6 Zr by 0.13 Å outwards. The S stays on the site, and as nearest neighbours has 6 Zr at 2.49 Å. By the cell's stress and the host's bulk modulus, each atom of S would swell the crystal by 9.6 Å³, or 73% of a mean atom's volume. For the fixed cell's strain, 0.06 eV has been taken off its energy there. For a large misfit, larger cells changed the heats by up to 0.2 eV in our three tests, and may change them by more. This state has no moments, and no run started with one on the solute.", "On Zr the S would change the volume by +0.0 Å³, ends 0.72 Å off the site, and has 3 C at 1.86 Å.", "Its binding energy with a vacancy of C at 3.33 Å is 0.03 eV, so they attract. There the S, which is on C, moves 0.03 Å towards the empty site. With other neighbours it is 1.80 eV for Zr at 2.36 Å. Each is counted from the solute and the vacancy in cells of their own, with every cell corrected for its strain. A lone vacancy takes −0.04 eV on C and 9.00 eV on Zr, in the growth for which the heat of solution is given. A kind that takes over 0.3 eV more than the cheapest is rare, and its binding doesn't count.", "No site between the atoms was calculated. Each cell was relaxed again after the S, or a lone vacancy's neighbour, had been pushed 0.3 Å off its place, so that no symmetry could hold it. That lowered the cell's energy by 1.40 eV for the lone S on Zr, and the results above are for that form. A lower form may still have been missed. Zero-point motion and the entropy of vibrations are left out."]}, "run_times": {"this_property": ["Choice of a supercell: 3 s on 16 vCPUs (AMD EPYC).", "r²SCAN single point (2 atoms, 18×18×18 k-mesh): 3 s on 4 vCPUs (Intel Xeon 6975P-C).", "r²SCAN single point (53 atoms, 3×3×3 k-mesh, spin-polarised): 17 s on 16 vCPUs (AMD EPYC).", "r²SCAN single point, 2 runs (2 atoms, 18×18×18 k-mesh): 5 s each on 4 vCPUs (AMD EPYC).", "r²SCAN single point, 13 runs: from 16 s (54 atoms, 3×3×3 k-mesh, spin-polarised) to 3.1 min (54 atoms, 6×6×6 k-mesh) on 16 vCPUs, summing to 10 min.", "r²SCAN relaxation in a fixed cell, 18 runs (3×3×3 k-mesh): from 10 s (54 atoms, 5 steps) to 62 s (54 atoms, 7 steps) on 16 vCPUs (AMD EPYC), summing to 8.0 min.", "r²SCAN relaxation in a fixed cell (53 atoms, 3×3×3 k-mesh, 5 steps): 16 s on 16 vCPUs (AMD EPYC).", "Together these used 5.0 vCPU-hours.", "Its runs, timed or not, include those on the perfect crystal, but not any shared ones behind its elements' energies and its competing phases."]}}